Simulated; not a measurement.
{"material": "amorphous As₈Se₈₆S₆", "family": "infrared chalcogenide glasses", "design": {"base": "Se", "second": "S", "second_percent": 6, "third": "As", "third_percent": 8, "fourth": null, "fourth_percent": 0}, "nominal_atomic_percent": {"As": 8.0, "S": 6.0, "Se": 86.0}, "method": "One cell of this glass, which learned potentials quenched from the melt and DFT then relaxed. One cell's values scatter about the glass's. The melts were cooled under a load, which was chosen to bring six trial glasses near their measured densities. So fast a quench leaves more disorder than a real glass has, and the composition may really crystallise or unmix. VASP then calculated the cells in r²SCAN+rVV10 at one k-point, without spin. A cell counts as relaxed if no force is over 0.15 eV/Å. A learned potential proposes how the ions follow a strain or a field, and directions in which it slides are pinned. That can leave one cell's modulus a fifth too high. The moduli are Voigt's averages, an upper bound. Neighbours are counted within 0.4 Å of the sum of their covalent radii but not across four-membered rings, and their means are over the atoms. The mean bond length averages each kind of bond's median. The formation energy is from the elements' crystals and molecules, whose runs had their own cutoff and k-meshes, with no correction. The electrons' responses are plain r²SCAN's. The spectrum is of independent electrons on a finer mesh, with the empty bands raised by HSE06's shift. Tauc's line is fitted where α is 100,000 to 400,000 per cm. The index is at 1550 nm, from that spectrum alone. The index leaves out the defects' absorption, below the Tauc gap or under 0.25 eV in r²SCAN. A nearly gapless cell's index can be a fifth from the others'.", "check_against_measurements": {"summary": "Against measurements on chalcogenide films and glasses, this method's mean error, and its root-mean-square error in a change, were: density 3% low and 4% (32 cases, and 1 with no value); Young's modulus 14% low and 20% (32 cases); index 7% high and 11% (18 cases); dielectric constant κ 4% high and 24% (8 cases, and 2 with no value); Tauc gap 22% low and 29% (27 cases). Over amorphous materials of all sorts, they were 1% high and 2% for 50 bond lengths, and 1% high and 13% for 53 coordination numbers. Between like materials the Tauc gap did no better than predicting no change. There were too few cases to judge dielectric constant κ. No formation energy or thermal conductivity was compared.", "properties": {"density": {"bar": "met", "least_change_taken_as_resolved": "10%"}, "Young's modulus": {"bar": "missed, with an error in a change of 20%, against a bar of 13% and 44% for predicting no change", "least_change_taken_as_resolved": "22%"}, "refractive index": {"bar": "missed, with an error in a change of 11%, against a bar of 3.5% and 22% for predicting no change", "least_change_taken_as_resolved": "13%"}, "mean bond length": {"bar": "missed, with an error in a change of 2.7% among films, against a bar of 2% and 22% for predicting no change", "least_change_taken_as_resolved": "4%"}, "mean coordination number": {"bar": "missed, with an error in a change of 13% (15% among films), against a bar of 10% and 69% for predicting no change", "least_change_taken_as_resolved": "17%"}}, "failed": {"Tauc gap, between like materials": "an error in a change of 29%, against a bar of 9% and 24% for predicting no change"}}, "atoms_in_the_cell": {"As": 8, "S": 6, "Se": 86}, "density_g_per_cm3": 4.131, "youngs_modulus_gpa": 12.679, "mean_coordination": 2.08, "mean_bond_length_angstrom": 2.357, "formation_energy_ev_per_atom": 0.073, "static_dielectric_constant": 8.49, "refractive_index": 2.668, "tauc_gap_ev": 1.487, "bulk_modulus_gpa": 11.458, "shear_modulus_gpa": 4.819, "electronic_dielectric_constant": 7.039, "hse06_gap_between_levels_at_gamma_ev": 1.864, "failures": [], "structure_from_the_learned_potential": {"cubic_cell_side_angstrom": 14.466, "positions_angstrom": {"As": [[1.384, 3.685, 11.74], [3.646, 3.689, 7.133], [4.613, 10.71, 11.324], [3.742, 5.619, 13.238], [8.209, 3.146, 13.81], [13.126, 14.137, 13.715], [8.237, 6.519, 11.968], [2.475, 10.589, 13.935]], "S": [[7.502, 13.27, 13.666], [6.638, 10.561, 6.07], [9.378, 3.333, 3.36], [10.04, 9.64, 1.776], [8.586, 1.838, 4.763], [6.033, 6.343, 5.505]], "Se": [[9.971, 4.982, 9.286], [14.137, 14.124, 3.546], [0.879, 7.229, 5.674], [14.216, 1.54, 6.192], [9.95, 10.329, 11.796], [4.581, 12.934, 10.389], [2.08, 9.725, 8.451], [6.506, 2.098, 10.722], [2.321, 9.996, 11.614], [12.4, 0.704, 9.264], [10.931, 10.976, 5.14], [10.138, 0.332, 4.86], [6.933, 2.379, 8.461], [0.844, 2.617, 13.847], [10.447, 4.101, 13.82], [3.371, 14.261, 11.887], [1.506, 11.008, 3.158], [9.695, 5.451, 5.673], [8.846, 10.24, 8.386], [6.399, 11.605, 2.646], [7.308, 12.201, 4.697], [13.696, 5.383, 0.814], [2.085, 3.866, 5.267], [13.035, 10.181, 5.759], [10.694, 0.876, 1.269], [9.937, 13.627, 2.863], [14.116, 8.893, 13.413], [8.954, 13.755, 9.588], [11.941, 6.218, 12.244], [3.794, 3.59, 11.889], [9.633, 12.836, 13.994], [14.264, 5.111, 3.041], [11.15, 13.801, 12.378], [7.025, 6.51, 9.9], [11.316, 2.54, 2.77], [0.696, 1.602, 2.677], [9.982, 6.706, 7.66], [4.548, 13.075, 2.44], [1.258, 0.048, 10.889], [7.466, 4.731, 5.978], [0.291, 12.564, 1.874], [10.439, 9.179, 9.767], [9.516, 9.102, 5.238], [7.125, 8.278, 13.2], [12.674, 10.738, 13.969], [13.172, 8.173, 11.427], [11.932, 6.942, 0.822], [6.628, 0.236, 7.454], [5.829, 7.449, 2.036], [3.119, 12.394, 4.151], [7.644, 10.106, 11.807], [4.077, 8.995, 2.19], [4.872, 7.238, 10.642], [14.386, 12.951, 11.958], [4.849, 0.644, 5.966], [6.678, 0.13, 0.774], [4.962, 11.169, 7.302], [13.147, 6.809, 6.541], [9.703, 12.299, 7.798], [4.794, 11.176, 13.678], [13.286, 4.644, 7.393], [5.342, 1.665, 13.916], [2.815, 1.985, 8.616], [2.357, 5.222, 8.484], [0.595, 7.352, 3.389], [5.064, 5.845, 3.575], [3.147, 4.394, 0.863], [13.195, 14.179, 7.289], [2.707, 2.156, 3.702], [2.872, 0.159, 7.116], [12.028, 10.706, 1.74], [9.925, 5.719, 1.025], [6.884, 5.126, 13.371], [2.624, 8.338, 0.461], [3.148, 9.853, 6.397], [0.699, 11.659, 8.316], [3.827, 7.075, 8.573], [5.221, 3.37, 1.146], [13.164, 1.961, 13.04], [10.355, 8.063, 3.28], [1.518, 6.026, 12.406], [10.149, 1.089, 8.702], [13.132, 10.571, 8.107], [12.445, 3.042, 5.854], [8.704, 2.166, 11.663], [12.101, 4.97, 10.281]]}}, "structure_relaxed_by_dft": {"cubic_cell_side_angstrom": 14.499, "positions_angstrom": {"As": [[1.51, 3.621, 11.82], [3.771, 3.491, 7.205], [4.462, 10.803, 11.355], [3.779, 5.753, 13.234], [8.095, 3.228, 13.65], [13.096, 14.095, 13.859], [8.206, 6.817, 11.579], [2.292, 10.586, 13.929]], "S": [[7.479, 13.397, 13.782], [6.724, 10.339, 6.021], [9.529, 3.392, 3.654], [10.045, 9.341, 1.879], [8.676, 1.879, 5.021], [5.881, 6.359, 5.531]], "Se": [[9.711, 4.64, 9.652], [14.207, 14.179, 3.742], [1.033, 7.396, 5.55], [14.358, 2.09, 6.392], [9.785, 10.65, 11.841], [4.368, 13.017, 10.355], [2.0, 9.732, 8.339], [6.516, 2.001, 10.642], [2.174, 10.013, 11.601], [12.53, 0.814, 9.357], [10.931, 10.989, 4.979], [10.211, 0.346, 5.113], [7.036, 2.221, 8.382], [1.022, 2.517, 13.921], [10.433, 3.749, 14.04], [3.15, 14.366, 11.823], [1.613, 11.041, 3.217], [9.528, 5.555, 6.078], [8.999, 10.209, 8.356], [6.453, 11.564, 2.638], [7.448, 11.998, 4.715], [13.721, 5.259, 0.837], [2.349, 3.853, 5.227], [13.204, 10.844, 5.479], [10.68, 0.949, 1.508], [9.949, 13.686, 3.11], [14.027, 8.714, 13.379], [9.161, 13.677, 9.488], [11.919, 5.785, 12.325], [3.934, 3.67, 11.94], [9.578, 12.99, 14.198], [14.359, 5.158, 3.05], [11.053, 14.064, 12.58], [6.91, 6.87, 9.526], [11.433, 2.527, 3.036], [0.695, 1.611, 2.767], [9.739, 6.524, 8.236], [4.694, 13.138, 2.496], [0.986, 14.399, 10.919], [7.312, 4.765, 6.09], [0.173, 12.582, 2.095], [10.609, 9.476, 9.909], [9.964, 8.882, 5.405], [6.987, 8.455, 12.919], [12.562, 10.542, 13.947], [13.01, 7.846, 11.469], [11.873, 6.749, 0.719], [6.702, 0.046, 7.437], [5.914, 7.447, 1.98], [3.211, 12.441, 4.176], [7.502, 10.344, 11.595], [4.23, 9.055, 2.039], [4.735, 7.365, 10.44], [14.381, 12.795, 12.203], [4.985, 0.539, 5.911], [6.667, 0.319, 0.764], [5.1, 11.051, 7.284], [13.257, 7.296, 6.259], [9.738, 12.276, 7.582], [4.549, 11.394, 13.687], [13.12, 5.324, 7.478], [5.252, 1.75, 13.84], [2.864, 1.734, 8.579], [2.382, 4.92, 8.547], [0.9, 7.326, 3.242], [5.055, 5.874, 3.542], [3.276, 4.518, 0.859], [13.418, 0.127, 7.3], [2.798, 2.182, 3.586], [2.948, 0.005, 6.96], [11.916, 10.587, 1.691], [10.008, 5.412, 1.206], [6.978, 5.271, 12.978], [2.642, 8.329, 0.423], [3.241, 9.775, 6.384], [0.849, 11.831, 8.202], [3.559, 6.965, 8.47], [5.34, 3.501, 1.041], [13.345, 1.881, 13.182], [10.691, 7.857, 3.36], [1.503, 5.97, 12.469], [10.261, 1.085, 8.742], [13.169, 11.187, 7.876], [12.505, 3.531, 6.06], [8.679, 1.964, 11.669], [11.911, 4.341, 10.474]]}}, "run_times": ["melt and quench on a learned NEP in LAMMPS, and an anneal on PET-MAD-S 1.6, 6 runs (100 atoms): 894 to 1,163 s each on 4 vCPUs (AMD EPYC).", "r²SCAN+rVV10 relaxation in VASP, 6 runs (100 atoms): 941 to 3,043 s each on 16 vCPUs (AMD EPYC, Intel Xeon).", "r²SCAN response to a field in VASP, 3 runs (100 atoms): 1,777 to 6,928 s each on 16 vCPUs (AMD EPYC, Intel Xeon).", "r²SCAN+rVV10 force constants in VASP, 2 runs (100 atoms): 632 to 908 s each on 16 vCPUs (AMD EPYC).", "r²SCAN+rVV10 elastic constants in VASP, 5 runs (100 atoms): 1,311 to 2,157 s each on 16 vCPUs (AMD EPYC).", "HSE06 levels in VASP, 4 runs (100 atoms): 185 to 511 s each on 16 vCPUs (AMD EPYC, Intel Xeon).", "r²SCAN optical spectrum in VASP, 4 runs (100 atoms): 743 to 900 s each on 16 vCPUs (AMD EPYC).", "r²SCAN response to a field in VASP, with no result: 116 s on 16 vCPUs (Intel Xeon).", "r²SCAN+rVV10 force constants in VASP, with no result: 359 s on 16 vCPUs (AMD EPYC).", "r²SCAN+rVV10 elastic constants in VASP, with no result: 303 s on 16 vCPUs (AMD EPYC)."]}